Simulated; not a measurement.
{"formula": "HfSbH", "space_group": "P-6m2", "property": "orbital make-up of the electronic states", "method": {"name": "r²SCAN, with Löwdin's projections of the states", "program": "our DFT code", "known_error": "In our tests on 61 crystals, our DFT code and VASP agreed within 0.05 eV on a centre and 1 point on a share nine times in ten, but another choice of orbitals often changes a share by 10 to 60% of itself, and typically moves a centre by 0.1 eV, or by 0.3 for an early metal's d and 0.7 for a metal's p."}, "notes": ["Our DFT code projects the states on free atoms' orbitals, made orthogonal by Löwdin's method, and our own script averages over energy, so counts and shares are approximate.", "A shell's centre is the mean energy of the middle 80% of its filled states, over all its element's atoms, and its marks are the means around their 10% and 90% points. Its count includes its share of the bonds, so a formally empty shell has one too.", "Energies are from the valence-band top, and states are counted down to −12 eV, or −17 for Hf 5d, Sb 5s and Sb 5p. A shell may have gaps between its marks, so its centre is a mean and needn't be a level. Weight in a distant band can pull a mark far out, and the centre too.", "The shares of the highest filled and the lowest empty state are means over any states that are degenerate with them. Those within 0.3 eV can differ, since a flatter band nearby can outweigh that state.", "The rest of the states lies in shells that aren't named, such as most elements' outer s, or in no orbital, as between the atoms. Most metals' empty p shells aren't projected on, so their neighbours' counts and shares take in part of that weight.", "These states are calculated without spin–orbit coupling, which would split Hf 5d and Sb 5p, and could mix or swap the make-up of the band edges.", "The remaining notes are on the crystal's structure and ground state.", "With spin–orbit coupling a gap in r²SCAN is usually too narrow, so it needn't be nearer the real one than the gap without."], "caution": "The crystal's structure or ground state is in some doubt; see the notes after the results.", "values": {"filled_shells": {"Hf 5d": {"electrons_per_atom": 3.2, "centre_eV": -3.43, "lower_mark_eV": null, "upper_mark_eV": -1.2}, "Sb 5s": {"electrons_per_atom": 1.5, "centre_eV": -9.97, "lower_mark_eV": -11.4, "upper_mark_eV": -7.1}, "Sb 5p": {"electrons_per_atom": 3.6, "centre_eV": -3.13, "lower_mark_eV": -6.4, "upper_mark_eV": -1.1}, "H 1s": {"electrons_per_atom": 1.1, "centre_eV": -5.7, "lower_mark_eV": -8.0, "upper_mark_eV": -2.9}}, "shares_within_0.3_eV_of_the_valence_band_top_percent": {"Sb 5p": 41, "Hf 5d": 33, "H 1s": 23, "the rest": 3}, "shares_within_0.3_eV_of_the_conduction_band_bottom_percent": {"Hf 5d": 97, "Sb 5p": 1, "the rest": 2}, "shares_of_the_highest_filled_state_percent": {"Sb 5p": 42, "H 1s": 36, "Hf 5d": 18, "the rest": 4}, "shares_of_the_lowest_empty_state_percent": {"Hf 5d": 98, "the rest": 2}}, "structure": {"cell": {"a": 3.75, "c": 3.932}, "sites": [["Hf", "1a", 0, 0, 0], ["Sb", "1d", "1/3", "2/3", 0.5], ["H", "1e", "2/3", "1/3", 0]], "relaxed_in": "r²SCAN", "starting_structure": "a calculated one from the Open Quantum Materials Database"}, "ground_state": {"method": "r²SCAN", "program": "our DFT code", "energy_above_hull_meV_per_atom": 0, "magnetic_order": "none"}, "notes_on_the_results": {"notes": ["Part of Hf 5d lies far down, among the s bands, which pull its lower mark down to −7.9 eV, so that isn't given as a value.", "The remaining notes are on the crystal's structure and ground state.", "In r²SCAN, a gap as narrow as this crystal's is often half the real one, or less."]}, "run_times": {"this_property": ["Our DFT code, r²SCAN single point with density of states (3 atoms, 648 k-points, 4,046-point k-mesh for the density of states): 29 s on 4 vCPUs (Intel Xeon)."]}}